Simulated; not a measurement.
{"material": "amorphous Ge₄₈Se₃₂Te₂₀", "nominal_atomic_percent": {"Ge": 48.0, "Se": 32.0, "Te": 20.0}, "how_its_cells_were_made": "A learned potential (a NEP) cooled 6 melts of about 100 atoms (starting temperature 1200 K) at 0.7 to 2.1 K/ps, under 0.3 GPa, and another, PET-MAD, annealed them. VASP, in r²SCAN+rVV10 without spin, then relaxed each glass's atoms and volume at 0 K. The melts were cooled under a load, which was chosen to bring six trial glasses near their measured densities. So fast a quench leaves more disorder than a real glass has, and the composition may really crystallise or unmix.", "cell": "Number 4 of 6. One cell's values scatter about the glass's.", "atoms_in_the_cell": {"Ge": 48, "Se": 32, "Te": 20}, "structure": {"method": "A learned potential's quench, last relaxed in r²SCAN+rVV10 by our DFT code.", "cubic_cell_side_angstrom": 14.03, "positions_angstrom": {"Ge": [[12.75, 8.29, 12.15], [11.04, 1.54, 7.01], [11.99, 4.68, 5.57], [1.82, 5.5, 10.96], [8.65, 10.34, 4.08], [3.04, 6.54, 5.31], [5.74, 5.92, 3.28], [0.48, 6.36, 0.62], [10.49, 4.23, 11.71], [8.12, 6.18, 9.9], [4.7, 9.92, 13.96], [11.57, 4.42, 0.84], [6.28, 3.04, 12.04], [6.82, 6.89, 1.08], [8.73, 9.54, 10.23], [2.71, 3.7, 13.73], [10.75, 6.92, 0.8], [12.06, 8.34, 4.14], [6.04, 11.98, 11.4], [8.3, 10.31, 0.27], [7.73, 13.21, 9.84], [11.96, 10.86, 12.66], [1.64, 13.26, 2.64], [1.28, 10.67, 10.0], [3.23, 7.67, 11.37], [9.47, 4.64, 4.6], [6.18, 12.8, 3.2], [7.03, 9.82, 6.7], [12.31, 0.64, 3.64], [9.35, 2.44, 10.21], [4.31, 12.4, 8.56], [2.93, 5.36, 7.53], [3.71, 9.2, 3.12], [1.85, 10.35, 6.51], [12.67, 12.61, 0.44], [2.9, 13.15, 4.85], [5.41, 3.46, 9.75], [5.16, 10.02, 8.45], [0.36, 0.33, 11.04], [2.78, 7.16, 1.58], [10.56, 8.48, 7.16], [7.63, 3.38, 1.73], [0.36, 3.1, 7.72], [9.62, 0.08, 3.84], [12.14, 11.48, 8.35], [0.99, 1.96, 0.59], [3.84, 1.64, 8.99], [12.64, 2.25, 13.84]], "Se": [[9.2, 1.9, 5.57], [9.76, 11.24, 1.95], [12.56, 1.9, 11.48], [10.27, 0.48, 9.01], [5.32, 7.27, 5.28], [13.08, 12.06, 10.75], [0.3, 4.14, 5.5], [11.19, 9.31, 9.34], [9.37, 8.12, 13.32], [3.0, 8.93, 8.27], [7.84, 1.21, 11.71], [8.01, 12.58, 5.02], [5.81, 9.61, 10.78], [6.82, 3.92, 4.06], [12.85, 8.25, 0.72], [11.64, 3.72, 7.84], [2.47, 3.21, 11.27], [1.11, 9.14, 12.06], [6.37, 9.24, 1.79], [2.87, 10.69, 1.39], [0.81, 5.58, 8.71], [10.18, 3.36, 2.54], [12.8, 0.23, 6.15], [0.91, 1.62, 2.97], [12.37, 7.09, 6.37], [11.21, 0.48, 0.63], [13.45, 4.96, 2.26], [6.14, 12.04, 13.8], [8.39, 11.15, 8.34], [10.57, 6.06, 10.12], [10.91, 10.24, 5.5], [13.93, 9.74, 8.04]], "Te": [[1.07, 13.49, 13.6], [7.75, 3.75, 8.49], [4.74, 0.82, 4.12], [4.87, 2.11, 0.02], [7.85, 0.68, 1.89], [3.32, 2.97, 6.66], [4.48, 6.34, 13.6], [13.56, 5.44, 12.31], [2.04, 13.21, 7.48], [3.68, 13.01, 11.05], [9.48, 11.63, 12.02], [4.84, 6.03, 9.25], [4.48, 11.05, 5.06], [9.67, 7.2, 3.19], [6.05, 0.21, 7.88], [13.2, 12.09, 3.06], [7.94, 4.99, 12.58], [8.28, 7.35, 7.06], [3.22, 4.91, 3.15], [1.36, 8.33, 4.43]]}}, "density": {"method": "The volume that VASP's r²SCAN+rVV10 gave after the learned potential's quench.", "known_error": "It was about 4% under the measured density in 32 chalcogenide glasses and films.", "g_per_cm3": 5.15}, "thermal_conductivity": {"method": "Calculated by the harmonic theory of Allen and Feldman, in r²SCAN+rVV10 without spin, by our plane-wave PAW DFT code. That relaxed the cell's atoms again at its volume, to 0.003 eV/Å, and found its force constants by perturbation theory, at 300 eV and Γ. They were interpolated to 4×4×4 wavevectors. The long-ranged forces of the Born charges are left out in this cell, where the filled and empty levels at that k-point, which may be a defect's, lie within 0.5 eV, and the levels there are smeared by 0.05 eV. A mode's diffusivity sums its couplings to the others by the heat flux, and we gave that sum's delta function a Gaussian's standard deviation of 0.37 meV, which is four spacings of the lower half of the modes. The modes have Bose–Einstein statistics, and the structure is frozen at every temperature. Anharmonicity, the long free paths of sound waves, any electrons' heat and a film's interfaces are left out.", "known_error": "It usually reads low, and it failed its check on changes. For about 35 chalcogenide glasses and films at room temperature, it gave a median of about 0.75 of the measured value, and 0.6 to 1.15 for eight in ten. Most bulk selenides read about 0.7, as did Ge₂Sb₂Te₅, the best-measured film, while one laboratory's films and two Te-rich glasses mostly read high. It followed the changes among bulk Ge–Ga–Se glasses, but among like tellurides it did worse than assuming none. Other temperatures are unchecked, and many such glasses soften or crystallise below 600 K.", "at_300_k_w_per_m_k": 0.186, "along_x_y_and_z_at_300_k_w_per_m_k": [0.192, 0.178, 0.188], "by_temperature_w_per_m_k": {"100 K": 0.168, "150 K": 0.178, "200 K": 0.183, "250 K": 0.185, "300 K": 0.186, "400 K": 0.187, "500 K": 0.188, "600 K": 0.188}}, "notes_on_the_results": {"remarks": ["1 of the 6 melts showed Bragg peaks at first, and ended amorphous only when cooled again, faster."]}, "run_times": ["r²SCAN+rVV10 relaxation, perturbation theory and Allen–Feldman sums in our DFT code (100 atoms): 803 s on 16 vCPUs (AMD EPYC)."]}